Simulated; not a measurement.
{"formula": "Ni2CrS4", "space_group": "Imma", "property": "relaxed structure and formation energy", "method": {"name": "r²SCAN", "program": "dft", "known_error": "On magnetic metals in our tests, it missed measured formation enthalpies by 0.08 eV per atom and volumes by 2% on average. Its competing phases and elements may have used any of our builds. Put on one zero, their energies agreed within 0.13 meV per atom in nine of ten, but about one magnetic run in fifty ended in another state."}, "notes": ["A learned potential took the relaxation's first steps, and DFT finished it. No distortion of lower symmetry was looked for, except any that an order of spins or orbitals brings, so the crystal may be unstable against one.", "The hull is built from a list of measured and predicted phases of these elements, in the same method. Most of those were relaxed by a learned potential and then loosely by DFT, which in a few left the potential's cell as it was.", "In our tests the cohesive energies of 22 transition metals missed by 0.4 eV per atom on average, and a compound carries its elements' errors in proportion.", "The states at the Fermi level are averaged over about 0.1 eV.", "A label such as Ni1 counts that element's sites, in the structure's order.", "Our list of phases has no other structure of this formula, so none was compared.", "Without a U, r²SCAN can turn an insulating sulfide or selenide with moments into a metal, as r²SCAN did GaV₄S₈ in our tests, though most such metals had no gap in HSE06 either.", "r²SCAN can give a metal moments that are too large, or that the real one lacks, and can choose the wrong order."], "structure": {"cell": {"a": 6.744, "b": 6.859, "c": 9.64}, "sites": [["Ni", "4a", 0, 0, 0], ["Ni", "4e", 0, 0.25, 0.6256], ["Cr", "4c", 0.25, 0.25, 0.25], ["S", "8h", 0, 0.0099, 0.2403], ["S", "8i", 0.2353, 0.25, 0.0046]], "relaxed_in": "r²SCAN", "before_relaxation": {"source": "a calculated one from the Alexandria database", "space_group": "Imma", "cell": {"a": 6.69, "b": 6.861, "c": 9.569}, "sites": [["Ni", "4a", 0, 0, 0], ["Ni", "4e", 0, 0.25, 0.6266], ["Cr", "4c", 0.25, 0.25, 0.25], ["S", "8h", 0, 0.0105, 0.2416], ["S", "8i", 0.2351, 0.25, 0.004]]}}, "values": {"formation_energy_eV_per_atom": -0.672, "energy_above_hull_meV_per_atom": 20, "cohesive_energy_eV_per_atom": 4.19, "band_gap_eV": 0.0, "states_at_fermi_level_per_eV_per_atom": 0.36, "unenhanced_sommerfeld_coefficient_mJ_per_K2_per_mol_of_atoms": 0.85, "density_g_per_cm3": 4.43, "volume_Å3_per_atom": 15.92, "magnetic_order": "ferrimagnetic", "kind_of_order_is_decided_in_this_method": true, "net_moment_μB_per_formula_unit": 2.1, "dimensions_of_bonding": 3, "is_polar": false, "nearest_neighbours_Å": {"Ni–S": 2.18, "Cr–S": 2.36}, "neighbours": {"Ni1": "6 S (2 at 2.32 and 4 at 2.34 Å) [NiS₆ octahedron, angles 86 to 94°]", "Ni2": "4 S (2 at 2.18 and 2 at 2.20 Å) [NiS₄ tetrahedron]", "Cr": "6 S (4 at 2.36 and 2 at 2.37 Å) [CrS₆ octahedron, angles 86 to 94°]", "S1": "2 Ni at 2.20 and 2.32 Å and 2 Cr at 2.36 Å", "S2": "3 Ni (1 at 2.18 and 2 at 2.34 Å) and 1 Cr at 2.37 Å"}, "shortest_distances_of_other_pairs_Å": {"Cr–Cr": 3.37, "Ni–Cr": 3.4, "Ni–Ni": 3.43}, "lowest_mixture_of_other_formulas": [{"formula": "Ni3S4", "space_group": "Fd-3m", "share_of_atoms": 0.5, "formation_energy_eV_per_atom": -0.484, "structure_is_from": "the Materials Project"}, {"formula": "NiCr2S4", "space_group": "I4_1md", "share_of_atoms": 0.5, "formation_energy_eV_per_atom": -0.9, "structure_is_from": "our own calculations"}], "energy_above_that_mixture_meV_per_atom": 20}, "notes_on_the_results": {"notes": ["Through its 6 S, Ni1 shares edges with 2 Ni and 4 Cr, and corners with 6 Ni (Ni–S–Ni 123 to 124°). Through its 4 S, Ni2 shares corners with 6 Ni (Ni–S–Ni 123 to 124°) and 6 Cr. Through its 6 S, Cr shares edges with 4 Ni and 2 Cr, and corners with 6 Ni.", "The formation energy is relative to ferromagnetic fcc Ni, antiferromagnetic bcc Cr and orthorhombic S₈.", "The NiCr₂S₄ in the mixture lies 10 meV per atom below a measured form, which is in space group C2/m (COD 1008079).", "The relaxed crystal is itself among the listed phases, one from Alexandria."]}, "run_times": {"relaxation_and_ground_state": ["The learned potential PET-OMat, first guess at the structure, which DFT may not use (14 atoms): 9 s on 4 vCPUs (AMD EPYC).", "r²SCAN single point, 6 runs (spin-polarised): from 74 s (14 atoms, 192 k-points, light settings) to 5.0 min (28 atoms, 96 k-points, light settings) on 4 vCPUs, summing to 18 min.", "r²SCAN single point, 9 runs (spin-polarised, light settings): from 51 s to 3.8 min (both of those: 14 atoms, 192 k-points) on 16 vCPUs, summing to 17 min.", "r²SCAN relaxation (14 atoms, 192 k-points, spin-polarised, 6 steps): 32 s on 16 vCPUs (AMD EPYC).", "r²SCAN single point, 4 runs: from 8 s (14 atoms, 192 k-points, light settings) to 60 s (28 atoms, 96 k-points, spin-polarised, light settings) on 4 vCPUs, summing to 2.4 min.", "r²SCAN single point, 3 runs (spin-polarised, light settings): from 8 s (14 atoms, 192 k-points) to 92 s (28 atoms, 96 k-points) on 16 vCPUs, summing to 2.0 min.", "r²SCAN single point, with its SCF unconverged (14 atoms, 192 k-points, spin-polarised, light settings): 8.8 min on 4 vCPUs (AMD EPYC 7R43).", "r²SCAN single point with band energies (14 atoms, 400 k-points, bands at 176 k-points, spin-polarised): 33 s on 16 vCPUs (AMD EPYC).", "r²SCAN single point with band energies (14 atoms, 400 k-points, bands at 25 k-points, spin-polarised): 3 s on one H100 GPU.", "r²SCAN single point with band energies (14 atoms, 400 k-points, bands at 10 k-points, spin-polarised): 31 s on 4 vCPUs (Intel Xeon 6975P-C).", "Together these used 7.3 vCPU-hours and 3 s of an H100."]}}